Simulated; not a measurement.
{"formula": "Ag3VO4", "space_group": "I-42m", "property": "second-order optical susceptibility", "method": {"name": "r²SCAN perturbation theory to third order, for the electrons at low frequency with the ions held", "program": "The DFT code, with our own scripts for the figures over directions", "known_error": "In our tests on CdTe, ZnGeP₂, GaAs and ZnO, whose gaps in r²SCAN are under 1.5 eV, the largest entries were 1.2, 1.2, 1.35 and 3.2 times those measured with infrared light (ZnO's by Zu et al., arXiv:2304.14532), and a smaller entry was far rougher."}, "notes": ["The response has local fields but no excitons, and keeps r²SCAN's own gap, which is about 0.9 eV on its k-mesh, though a mesh can miss the band edges.", "d is half of χ⁽²⁾, in Voigt's notation with x, y and z along a, b and c. Symmetry, and Kleinman's at low frequency, gives the entries that aren't listed, and all change sign in the inverted crystal.", "A powder's d is Kurtz and Perry's root mean square over orientations, which ignores phase matching. The largest d is a size, without its sign.", "Miller's ratio is the powder's d over the cube of the mean linear susceptibility.", "A direction in square brackets is a lattice vector's.", "The remaining notes are on the crystal's structure and ground state.", "A real form can lie above another if it is made at high pressure or temperature. DFT can also misrank two forms, as r²SCAN puts rutile above anatase, and hcp Co above bcc.", "r²SCAN puts Cu's and Ag's filled d levels too high, so such a compound's gap is typically 0.8 to 1.5 eV too narrow, and can close."], "caution": "Some of these results are doubtful; see the notes after them.", "values": {"powder_d_pm_per_V": 8.29, "largest_d_with_pump_and_harmonic_polarised_alike_pm_per_V": 11.3, "light_polarised_for_that_d": "along [221]", "d_pm_per_V": {"d14": -9.8}, "refractive_indices_for_light_polarised": {"across c": 2.228, "along c": 2.253}, "miller_ratio_pm_per_V": 0.129}, "structure": {"cell": {"a": 4.975, "c": 9.804}, "sites": [["Ag", "2a", 0, 0, 0], ["Ag", "4d", 0, 0.5, 0.25], ["V", "2b", 0, 0, 0.5], ["O", "8i", 0.2003, 0.2003, 0.3988]], "relaxed_in": "r²SCAN", "starting_structure": "a measured one from the Crystallography Open Database"}, "ground_state": {"method": "r²SCAN", "program": "dft", "energy_above_hull_meV_per_atom": 37, "magnetic_order": "none"}, "notes_on_the_results": {"notes": ["A vibration at Γ is imaginary, at 35i cm⁻¹, so in r²SCAN the crystal would distort, unless zero-point motion or heat holds it. The values are for the structure as it stands.", "The remaining notes are on the crystal's structure and ground state.", "The crystal lies 37 meV per atom above another structure of this formula, a measured one (COD 4001677) in space group C2/c."]}, "run_times": {"this_property": ["r²SCAN DFPT Raman tensors and χ⁽²⁾ with their ground state (8 atoms, 5×5×5 k-mesh, 7×7×7 k-mesh for the density and further k-points of its own for the field's response): 68 s on 16 vCPUs (AMD EPYC)."]}}